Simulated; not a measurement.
{"formula": "Na2Zn(SO4)2·4H2O", "space_group": "P2_1/c", "property": "band gap under pressure", "method": {"name": "r²SCAN, from cells of slightly less and more volume with the shape and atoms relaxed, at 0 K", "program": "dft", "known_error": "In our tests of r²SCAN on nine mostly stiff crystals without moments, the gap's dE/d ln V was on average 1.0 eV from the measured one and its dE/dP 7 meV per GPa, though a soft crystal's error per GPa can be many times that."}, "notes": ["The remaining notes are on the crystal's structure and ground state.", "The gap in r²SCAN is typically 20 to 30% too narrow, by our tests."], "structure": {"cell": {"a": 5.468, "b": 8.221, "c": 11.028, "beta": 99.56}, "sites": [["Na", "4e", 0.1214, 0.0728, 0.3639], ["Zn", "2a", 0, 0, 0], ["H", "4e", 0.2205, 0.6375, 0.3421], ["H", "4e", 0.2372, 0.7231, 0.0125], ["H", "4e", 0.233, 0.0531, 0.8189], ["H", "4e", 0.3253, 0.6969, 0.6378], ["S", "4e", 0.3791, 0.213, 0.6369], ["O", "4e", 0.1226, 0.5364, 0.3349], ["O", "4e", 0.1755, 0.7155, 0.5773], ["O", "4e", 0.2145, 0.0839, 0.5795], ["O", "4e", 0.3224, 0.1297, 0.0729], ["O", "4e", 0.3569, 0.2291, 0.7695], ["O", "4e", 0.3563, 0.673, 0.8692]], "relaxed_in": "r²SCAN", "starting_structure": "a measured one from the Crystallography Open Database"}, "values": {"gap_slope_with_pressure_meV_per_GPa": 106, "gap_slope_with_log_volume_eV": -4.17, "least_direct_gap_slope_with_log_volume_eV": -4.67, "hydrostatic_bulk_modulus_GPa": 39.2}, "ground_state": {"method": "r²SCAN", "program": "dft", "energy_above_hull_meV_per_atom": 0, "band_gap_eV": 5.63, "magnetic_order": "none"}, "notes_on_the_results": {"notes": ["With 2% less and more volume (steps of 0.02 in ln V), and the shape and atoms relaxed, the pressure changes by +0.83 and −0.73 GPa, which is a bulk modulus of 39.2 GPa. Each 1% of volume changes a by 0.32%, b by 0.41% and c by 0.28%, and the angles too.", "The r²SCAN gap changes by +84 meV when squeezed and by −83 meV when stretched, so dE/d ln V is −4.17 eV and dE/dP is 106.3 meV per GPa.", "The least direct gap changes by +94 meV when squeezed and by −93 meV when stretched, so its dE/d ln V is −4.67 eV and its dE/dP is 119.0 meV per GPa."]}, "run_times": {"this_property": ["r²SCAN relaxation in a fixed cell, 7 runs (50 atoms, 90 k-points): from 15 s (2 steps) to 94 s (6 steps) on 16 vCPUs, summing to 3.9 min.", "r²SCAN single point with band energies, 3 runs (50 atoms, 24 k-points, bands at 27 k-points): 7 to 26 s each on 16 vCPUs, summing to 41 s.", "Together these used 74 vCPU-minutes."]}}